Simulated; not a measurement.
{"kind": "the pinning of a ferroelectric domain wall by a point defect", "material": "AlN", "phase": "wurtzite (P6₃mc), whose non-polar parent has flat hexagonal layers. That phase is assumed, and needn't be the stable one, nor switch in practice", "condition": "on its own relaxed lattice", "wall": "180° wall on (21-30), an IDB* with a kink every 2½ cells, whose step moves those kinks", "defect": "a proton bound to N, with a charge of +1", "site": "at (0.667, 0.333, 0) of the non-polar parent's cell", "method": "Plane-wave PAW DFT at 0 K, with no applied field and no zero-point energy, in our DFT code, whose builds are named with the runs below. The main method is r²SCAN+rVV10, on whose forces the structures were relaxed. The periodic cell has 324 sites and two walls, and is 27 Å long. Its vectors are held at the clean cell's, midway through a step. The defect repeats every 8.2 Å along the wall, one to 123 Å², and every energy is for that area. A uniform background balances its charge, with no correction. Its images make a charged sheet, whose field can attract a wall that is more polarisable than a domain. One wall was put at 8 places, 1.0 Å apart. At each, the defect began on its own site, wherever the switching had carried that, and its diffusion wasn't searched. Deep in a domain the defect lies 8.5 Å or more from either wall. Each time DFT relaxed it, the learned potential PET-MAD then relaxed 11 shaken copies, and DFT tried the lowest other forms that it found, and those from the wall's other places, if any. A wall's stated distance leaves out any slide or lean of under a fifth of a step. At its lowest place, the host's moves and any empty site count from a clean cell whose wall lies only about there, which can shift them by 0.1 Å or more. A climbing elastic band joins each place to the next. It began on the clean wall's path, and on another too where PET-MAD found a lower one from other orders of the moving rows. The values in r²SCAN, PBEsol, LDA and HSE06 are single points on the main method's structures, stretched to each one's own lattice, which tend to agree better than separate relaxations would. Our DFT code's energies are on a shifted 2×2×1 k-mesh, at a cutoff of 540 eV (510 in HSE06). Its search for lower electronic states was on for each of those points, which were closed shells, without spin.", "numerical_checks": "For 55 cases in AlN, GaN and ZnO, a cell of 1.5 or 2 times the area, with longer columns, changed 54 bindings by 0.012 eV on average (7% of their mean size, and 0.15 eV at most, though some under 0.04 eV rose by half or more), and one by 0.22 eV, or 46% (GaN's N vacancy with a charge of +3, which took another form in the wider cell). But the barrier through the defect, less the clean wall's, fell in 46 of the 47 that have one, on average by about 100% of its mean size, and in nine enough to change its sign. For three defects in PbTiO₃, at 2.25 times the area, those two changes were 27% and 87%. For six at HfO₂'s Pbca wall, at twice the area, they were 7% and 104%, and for a charged vacancy the second changed sign. At another of HfO₂'s (010) walls three bindings fell by 8 to 38%, most for a charged vacancy that had held the wall partway through a step. So barriers, and such bindings, hold only for the cell that is named. Other walls of fluorites, and the niobates, hadn't been compared so. In 16 cases VASP's bindings on the same structures differed by 4% on average. Three times as many shaken copies changed none of 15 defects in AlN, HfO₂ and PbTiO₃ by over 1 meV, but shakes can miss a lower form altogether. Only fluorites can have had such starts, and the method says if they did. ", "series": ["The 180° wall on (21-30), an IDB* with a kink every 2½ cells, whose step moves those kinks, in AlN, on its own relaxed lattice, with a defect at (0.667, 0.333, 0) of the non-polar parent's cell, in a supercell of 324 sites, changing the defect", "The 180° wall on (21-30), an IDB* with a kink every 2½ cells, whose step moves those kinks, in AlN, with a proton bound to N, with a charge of +1, at (0.667, 0.333, 0) of the non-polar parent's cell, changing the cell's width"], "lab_check": "No measured barrier or binding energy was found, nor any directly measured wall energy, so those are unchecked. The main method met five of six marks on walls' structure and gap, which were set beforehand. At GaN's (10-10) wall one domain's Ga layers lie 7.5 pm along c from the other's N layers, against a measured 8 ± 1 (7% less), and the wall expands by 4.7 pm, against 0 ± 4, which is the miss (1.7% of the planes' spacing; Labat et al., doi:10.1021/acsnano.5b03857). That plane is lower than (11-20), as is seen. The gap there is unchanged within 0.4%, where luminescence suggests a fall of 0.55% (arXiv:1607.04036). That met its mark only barely, so small changes of a gap shouldn't be trusted. In GaN with 31% Sc, the steps between facing columns are 2% larger for the metals, and 15% smaller for N, than those imaged in a film that its authors modelled at that share (arXiv:2312.08645).", "doubts": ["Some of these results are doubtful; see the notes after them."], "frame": "The wall lies in the xy plane, with the domain A above it and B below, and a step moves it upwards, so that B grows. From the non-polar parent, A's cations are shifted against its anions towards +x, and B's towards −x, and at a 90° wall both towards +z as well. A row is a line of atoms along x.", "meanings": "The binding energy is how far the lowest of the wall's places lies below the defect deep in the domain that it prefers. It's about zero or negative for a defect that repels the wall. The highest climb is the largest rise from any place to a later one as the wall passes, where steps beyond those calculated are taken to have the clean barrier.", "binding_energy_eV": {"r²SCAN+rVV10": 0.553, "r²SCAN": 0.525, "PBEsol": 0.551, "LDA": 0.575, "HSE06": 0.541}, "energy_deep_in_B_less_that_deep_in_A_eV": {"r²SCAN+rVV10": 0.0, "r²SCAN": 0.0, "PBEsol": 0.0, "LDA": 0.0, "HSE06": 0.0}, "clean_wall's_barrier_eV": {"r²SCAN+rVV10": 1.518, "r²SCAN": 1.519, "PBEsol": 1.397, "LDA": 1.448, "HSE06": 1.497}, "barrier_of_the_step_through_the_defect_upwards_and_downwards_eV": {"r²SCAN+rVV10": [0.986, 0.987], "r²SCAN": [0.993, 0.994], "PBEsol": [0.898, 0.896], "LDA": [0.926, 0.925], "HSE06": [0.978, 0.977]}, "highest_climb_to_pass_the_defect_upwards_and_downwards_eV": {"r²SCAN+rVV10": [2.071, 2.139], "r²SCAN": [2.045, 2.111], "PBEsol": [1.948, 2.007], "LDA": [2.023, 2.081], "HSE06": [2.037, 2.099]}, "agreement": "The methods agree on the sign of the defect's binding energy to the wall, and span 9% of the largest value. The methods agree on the sign of the barrier of the step through the defect, as the mean of its two directions, less the clean wall's, and span 6% of the largest value. The methods agree on the sign of the highest climb to pass the defect, in the harder direction, less the clean wall's barrier, and span 6% of the largest value.", "as_the_wall_passes": {"states": ["defect deep in A", "wall 3.7 Å below the proton's anion", "top of band 1", "wall 2.7 Å below the proton's anion", "top of band 2", "wall 1.7 Å below the proton's anion", "top of band 3", "wall 0.7 Å below the proton's anion", "top of band 4", "wall 0.3 Å above the proton's anion", "top of band 5", "wall 1.4 Å above the proton's anion", "top of band 6", "wall 2.4 Å above the proton's anion", "top of band 7", "wall 3.4 Å above the proton's anion", "defect deep in B"], "energies_eV": {"r²SCAN+rVV10": [0.0, -0.011, 1.516, 0.117, 1.586, 0.162, 1.16, -0.449, 0.537, -0.449, 0.916, -0.553, 1.033, 0.094, 1.5, -0.045, 0.0], "r²SCAN": [0.0, -0.011, 1.514, 0.119, 1.585, 0.192, 1.171, -0.42, 0.572, -0.421, 0.942, -0.525, 1.043, 0.096, 1.5, -0.045, 0.0], "PBEsol": [0.0, -0.008, 1.399, 0.098, 1.456, 0.13, 1.037, -0.465, 0.433, -0.463, 0.803, -0.551, 0.927, 0.08, 1.386, -0.038, 0.0], "LDA": [0.0, -0.008, 1.447, 0.1, 1.506, 0.099, 1.069, -0.486, 0.44, -0.485, 0.827, -0.576, 0.957, 0.083, 1.437, -0.039, 0.0], "HSE06": [0.0, -0.01, 1.493, 0.112, 1.559, 0.189, 1.138, -0.442, 0.536, -0.441, 0.906, -0.541, 1.014, 0.09, 1.481, -0.043, 0.0]}}, "in_r²SCAN+rVV10": {"clean_wall_energy_mJ_per_m2": 292, "single_domain": {"lattice_Å": {"a": 3.104, "c": 4.973}, "change_of_polarisation_as_the_wall_passes_by_Berry_phases_µC_per_cm2": 269.7}, "deep_in_A": {"a proton bound to N": {"distances_to_the_nearest_counter_ions_Å": [1.01, 2.55], "Bader_charge": 0.23}, "furthest_move_of_a_host_atom": "Al, by 0.83 Å"}, "deep_in_B": {"a proton bound to N": {"distances_to_the_nearest_counter_ions_Å": [1.01, 2.54], "Bader_charge": 0.23}, "furthest_move_of_a_host_atom": "Al, by 0.83 Å"}, "at_the_lowest_of_the_wall's_places": {"a proton bound to N": {"distances_to_the_nearest_counter_ions_Å": [1.02, 2.4], "Bader_charge": 0.27}, "furthest_move_of_a_host_atom": "Al, by 0.82 Å"}}, "from_the_last_filled_level_to_the_first_empty_one_on_the_k-mesh_deep_in_A_deep_in_B_and_at_the_lowest_place_eV": {"about": "The charged sheet bends the bands across this cell, which can narrow these by 1 eV or more, and in a squat cell its images can widen them. So they're neither the crystal's gap nor a lone defect's level.", "r²SCAN+rVV10": [5.07, 5.07, 5.07], "HSE06": [5.84, 5.84, 5.83], "with_the_walls_and_no_defect": {"r²SCAN+rVV10": 5.4, "HSE06": 6.16}}, "structure_in_r²SCAN+rVV10": {"about": "The atoms within 3.9 Å of the defect at the lowest of the wall's places, in Å from it.", "atoms": ["H 0.000 0.000 0.000", "N -0.920 0.143 0.420", "Al 1.970 0.193 0.568", "Al -1.420 1.379 -0.928", "Al -1.421 -1.660 0.136", "Al -0.594 0.747 2.197", "N 1.786 1.346 -0.879", "N 1.791 -1.606 0.143", "N 1.313 0.740 2.206", "N -0.756 0.752 -2.563", "N -0.758 -2.180 -1.544", "Al 1.144 0.747 -2.567", "Al 1.143 -2.177 -1.552", "N -0.753 3.086 -0.552", "N -0.755 -2.778 1.461", "Al 1.139 3.087 -0.536", "Al 1.159 -2.779 1.466", "Al -1.353 -1.010 -2.913", "N 1.733 -1.010 -2.903", "N -3.285 1.341 -0.898", "N -3.283 -1.618 0.128", "N -1.204 2.469 2.539", "N -1.221 -0.420 3.526", "Al -3.855 0.140 0.422"]}, "notes_on_the_results": {"doubts": ["Band 2 has more humps than its images resolve, so a lower form or path may have been missed.", "Band 3 has more humps than its images resolve, so a lower form or path may have been missed."]}, "run_times": ["r²SCAN+rVV10 relaxation of the unit cell in our DFT code, with starts or steps proposed by the learned potential PET-MAD, and its Berry phases (4 atoms): 26 s on 8 vCPUs (AMD EPYC).", "r²SCAN+rVV10 relaxations and elastic bands of a clean wall in our DFT code, with starts or steps proposed by the learned potential PET-MAD (108 atoms): 710 s on 8 vCPUs (AMD EPYC).", "r²SCAN+rVV10 single points in our DFT code, with a search for lower electronic states (108 atoms): 142 s on 8 vCPUs (AMD EPYC).", "r²SCAN+rVV10 relaxations and elastic bands of the clean wall in the defect's cell, in our DFT code, with starts or steps proposed by the learned potential PET-MAD (324 atoms): 7,435 s on 16 vCPUs (AMD EPYC).", "r²SCAN+rVV10 relaxations of the defect with the wall at one place, in our DFT code, with starts or steps proposed by the learned potential PET-MAD, 10 runs (325 atoms): 503 to 1,620 s each on 16 vCPUs (AMD EPYC, AMD EPYC 9755, Intel Xeon).", "r²SCAN+rVV10 relaxations in our DFT code, where the defect's forms at the wall's places differed, from each other's (325 atoms): 2,188 s on 16 vCPUs (AMD EPYC).", "r²SCAN+rVV10 elastic bands of one step of the wall, in our DFT code, with starts or steps proposed by the learned potential PET-MAD, 7 runs (325 atoms): 1,660 to 8,483 s each on 16 vCPUs (AMD EPYC, Intel Xeon).", "r²SCAN+rVV10 single points in our DFT code, with a search for lower electronic states, 2 runs (324 to 325 atoms): 766 to 1,542 s each on 16 vCPUs (AMD EPYC).", "r²SCAN relaxation of the unit cell in our DFT code, with starts or steps proposed by the learned potential PET-MAD, and its Berry phases (4 atoms): 22 s on 8 vCPUs (AMD EPYC).", "r²SCAN single points in our DFT code, with a search for lower electronic states, 2 runs (324 to 325 atoms): 575 to 942 s each on 16 vCPUs (AMD EPYC).", "PBEsol relaxation of the unit cell in our DFT code, with starts or steps proposed by the learned potential PET-MAD, and its Berry phases (4 atoms): 20 s on 8 vCPUs (AMD EPYC).", "PBEsol single points in our DFT code, with a search for lower electronic states, 2 runs (324 to 325 atoms): 520 to 929 s each on 16 vCPUs (AMD EPYC, Intel Xeon).", "LDA relaxation of the unit cell in our DFT code, with starts or steps proposed by the learned potential PET-MAD, and its Berry phases (4 atoms): 17 s on 8 vCPUs (AMD EPYC).", "LDA single points in our DFT code, with a search for lower electronic states, 2 runs (324 to 325 atoms): 422 to 818 s each on 16 vCPUs (AMD EPYC).", "HSE06 relaxation of the unit cell in our DFT code, with starts or steps proposed by the learned potential PET-MAD (4 atoms): 19 s on 8 vCPUs (AMD EPYC).", "HSE06 single points in our DFT code, with a search for lower electronic states (324 atoms): 206 s on one H200.", "HSE06 single points in our DFT code, with a search for lower electronic states (325 atoms): 378 s on one H100."]}